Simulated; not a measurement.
{"formula": "MnIr3", "space_group": "Pmmm", "property": "plasma frequency and Fermi velocity", "method": {"name": "r²SCAN", "program": "The DFT code and BoltzTraP2 26.3.1", "known_error": "In our tests on 28 metals, its plasma frequencies missed the measured ones by 13% in the median and were mostly too high, most of all in the magnets Fe and FeSn, at 1.7 and 2.6 times the measured."}, "notes": ["BoltzTraP2 interpolated the bands from 738 irreducible k-points. The sums over the Fermi surface are at 300 K, without spin–orbit coupling. The plasma frequency is Drude's, unscreened. All electrons are taken to have one mean free path λ, which isn't calculated. Correlations that make electrons heavier are left out.", "These are the figures of the magnetic order that is given, and can change much with that order.", "The remaining notes are on the crystal's structure and ground state.", "r²SCAN can give a metal moments that are too large, or that the real one lacks, and can choose the wrong order."], "caution": "The crystal's structure or ground state is in some doubt; see the notes after the results.", "values": {"plasma_frequency_eV": 4.79, "rms_fermi_velocity_1e5_m_per_s": 4.15, "resistivity_times_mean_free_path_1e-16_ohm_m2": 9.57, "lowest_plasma_frequency_eV": 3.27, "highest_plasma_frequency_eV": 5.78, "resistivity_times_mean_free_path_along_best_axis_1e-16_ohm_m2": 7.2, "resistivity_times_mean_free_path_along_worst_axis_1e-16_ohm_m2": 18.5}, "structure": {"cell": {"a": 2.722, "b": 3.785, "c": 5.419}, "sites": [["Mn", "1a", 0, 0, 0], ["Ir", "1c", 0, 0, 0.5], ["Ir", "2t", 0.5, 0.5, 0.2479]], "relaxed_in": "r²SCAN", "starting_structure": "a calculated one from the Alexandria database"}, "ground_state": {"method": "r²SCAN", "program": "dft", "energy_above_hull_meV_per_atom": 47, "magnetic_order": "antiferromagnetic"}, "notes_on_the_results": {"notes": ["The plasma frequency is 5.78 eV along a, 4.99 along b and 3.27 along c, with a root mean square of 4.79. On their own k-mesh, these sums have 0.71 states per eV and atom at the Fermi level.", "The resistivity times λ is 7.20 × 10⁻¹⁶ Ω m² along a, 8.31 along b and 18.5 along c, with a harmonic mean of 9.57.", "The remaining notes are on the crystal's structure and ground state.", "Another structure of this formula, one built by analogy with a form of FeIr₃, in space group I4/mmm, lies 31 meV per atom below the crystal."]}, "run_times": {"this_property": ["r²SCAN single point with band energies, 6 runs (8 atoms, 880 k-points, spin-polarised): from 17 s (bands at 115 k-points) to 40 s (bands at 369 k-points) on 16 vCPUs, summing to 3.1 min.", "BoltzTraP2, band interpolation and Boltzmann transport, 3 runs (8 atoms, 16 bands): from 7 s (115 irreducible k-points) to 10 s (738 irreducible k-points) on 4 vCPUs (AMD EPYC), summing to 25 s.", "Together these used 51 vCPU-minutes."]}}